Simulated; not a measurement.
{"formula": "Ba4CuRe2O12", "space_group": "C2/m", "property": "Bader charges", "method": {"name": "r²SCAN+U (U = 3 eV on Cu), with Bader's analysis of the density", "program": "our DFT code", "known_error": "In our tests on over 100 crystals, our DFT code's and VASP's mean charges of an element differed by 0.01 e in the median, and by about 0.3 e at most, in perchlorates, where our DFT code's match a calculation with all the electrons."}, "notes": ["Sites are numbered by element in the order of the structure's list, and are given only where an element's atoms differ by 0.05 e or more.", "A Bader charge is not an oxidation state: in a salt it's usually smaller, and in an alloy it also counts how the atoms share the space.", "Our own script averages the atoms' charges, and gives any maximum of the density on a bond between two like atoms of a non-metal or metalloid to those atoms.", "The values leave out spin–orbit coupling.", "The remaining notes are on the crystal's structure and ground state.", "In our tests on ten oxides and oxychlorides of divalent Cu, the gap in r²SCAN with a U missed measured ones by 0.4 eV on average, and was from 1.0 too narrow to 0.4 too wide.", "r²SCAN+U can choose the wrong magnetic order, or give one to a crystal that really has none.", "With a U, an order of the d orbitals can distort a crystal far more than it really does."], "caution": "The crystal's structure or ground state is in some doubt; see the notes after the results.", "structure": {"cell": {"a": 10.129, "b": 5.604, "c": 9.735, "beta": 107.8}, "sites": [["Ba", "4i", 0.1322, 0, 0.3901], ["Ba", "4i", 0.2904, 0, 0.8763], ["Cu", "2a", 0, 0, 0], ["Re", "4i", 0.4254, 0, 0.2588], ["O", "4i", 0.2407, 0, 0.1349], ["O", "4i", 0.3877, 0, 0.6417], ["O", "8j", 0.0348, 0.2558, 0.8693], ["O", "8j", 0.1165, 0.2628, 0.6348]], "relaxed_in": "r²SCAN+U (U = 3 eV on Cu)", "starting_structure": "a calculated one from the Open Quantum Materials Database"}, "values": {"mean_charges_e": {"Ba": 1.63, "Cu": 1.27, "Re": 3.06, "O": -1.16}, "charges_of_unlike_sites_e": {"O1": -1.2, "O2": -1.13, "O3": -1.23, "O4": -1.08}, "mean_basin_volumes_Å3": {"Ba": 21.5, "Cu": 9.2, "Re": 8.5, "O": 12.6}}, "ground_state": {"method": "r²SCAN+U", "program": "our DFT code", "energy_above_hull_meV_per_atom": 0, "magnetic_order": "ferromagnetic", "kind_of_order_is_decided_in_this_method": false}, "notes_on_the_results": {"notes": ["The remaining notes are on the crystal's structure and ground state.", "The crystal's relaxation began in space group R-3m with 19 atoms in the primitive cell, and didn't keep that symmetry.", "The magnetic order is undecided, since the lowest states are too close to rank with confidence."]}, "run_times": {"this_property": ["Our DFT code, r²SCAN+U single point with Bader charges (19 atoms, 160 k-points, spin-polarised): 76 s on 16 vCPUs (Intel Xeon)."]}}